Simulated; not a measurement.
{"formula": "Rh6Zn5Sb", "space_group": "Immm", "property": "plasma frequency and Fermi velocity", "method": {"name": "r²SCAN", "program": "The DFT code and BoltzTraP2 26.3.1", "known_error": "In our tests on 28 metals, its plasma frequencies missed the measured ones by 13% in the median and were mostly too high, most of all in the magnets Fe and FeSn, at 1.7 and 2.6 times the measured."}, "notes": ["BoltzTraP2 interpolated the bands from 4063 irreducible k-points. The sums over the Fermi surface are at 300 K, without spin–orbit coupling. The plasma frequency is Drude's, unscreened. All electrons are taken to have one mean free path λ, which isn't calculated. Correlations that make electrons heavier are left out."], "values": {"plasma_frequency_eV": 5.13, "rms_fermi_velocity_1e5_m_per_s": 6.82, "resistivity_times_mean_free_path_1e-16_ohm_m2": 13.6, "lowest_plasma_frequency_eV": 4.77, "highest_plasma_frequency_eV": 5.34, "resistivity_times_mean_free_path_along_best_axis_1e-16_ohm_m2": 12.7, "resistivity_times_mean_free_path_along_worst_axis_1e-16_ohm_m2": 15.2}, "structure": {"cell": {"a": 4.278, "b": 6.05, "c": 12.833}, "sites": [["Rh", "4g", 0, 0.2482, 0], ["Rh", "8l", 0, 0.2503, 0.3341], ["Zn", "2b", 0, 0.5, 0.5], ["Zn", "4i", 0, 0, 0.1677], ["Zn", "4j", 0.5, 0, 0.327], ["Sb", "2c", 0.5, 0.5, 0]], "relaxed_in": "r²SCAN", "starting_structure": "a calculated one from the Alexandria database"}, "ground_state": {"method": "r²SCAN", "program": "dft", "energy_above_hull_meV_per_atom": 0, "magnetic_order": "none"}, "notes_on_the_results": {"notes": ["The plasma frequency is 5.34 eV along a, 5.26 along b and 4.77 along c, with a root mean square of 5.13. On their own k-mesh, these sums have 0.30 states per eV and atom at the Fermi level.", "The resistivity times λ is 12.7 × 10⁻¹⁶ Ω m² along b, 13.0 along a and 15.2 along c, with a harmonic mean of 13.6."]}, "run_times": {"this_property": ["r²SCAN single point with band energies, 13 runs (12 atoms, 243 k-points): from 9 s (bands at 93 k-points) to 31 s (bands at 1,015 k-points) on 16 vCPUs (AMD EPYC), summing to 5.1 min.", "BoltzTraP2, band interpolation and Boltzmann transport, 4 runs (12 atoms, 6 bands): from 8 s (93 irreducible k-points) to 17 s (1,331 irreducible k-points) on 4 vCPUs, summing to 47 s.", "BoltzTraP2, band interpolation and Boltzmann transport (12 atoms, 6 bands, 4,063 irreducible k-points): 76 s on 32 vCPUs (AMD EPYC).", "Together these used 2.1 vCPU-hours."]}}